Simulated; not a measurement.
{"formula": "Tm2CoIn8", "space_group": "P4/mmm", "property": "magnetic moments under pressure", "method": {"name": "r²SCAN, from cells of slightly less and more volume with the shape and atoms relaxed, at 0 K", "program": "our DFT code", "known_error": "In our tests of r²SCAN on three strongly magnetic metals, the net moment's fall with pressure was within 12% of the measured one in two of them, but three times too small in YFe₂, and in 29 crystals whose d ln m/d ln V was 1 or more, another meta-GGA found no magnetic order in half, and typically differed by a factor of two in the rest; none of those tests used our PAW files with 4f in the core."}, "notes": ["The remaining notes are on the crystal's structure and ground state.", "Tm is calculated as trivalent, with its 4f electrons held in the core, so their moment and levels are left out. Its PAW file is pslibrary's, regenerated with an added f projector that was set by agreement with VASP."], "caution": "The crystal's structure or ground state is in some doubt; see the notes after the results.", "structure": {"cell": {"a": 4.536, "c": 12}, "sites": [["Tm", "2g", 0, 0, 0.3072], ["Co", "1a", 0, 0, 0], ["In", "2e", 0, 0.5, 0.5], ["In", "2h", 0.5, 0.5, 0.3067], ["In", "4i", 0, 0.5, 0.1197]], "relaxed_in": "r²SCAN", "starting_structure": "a calculated one from the Materials Project"}, "values": {"log_moment_slope_with_log_volume": null, "hydrostatic_bulk_modulus_GPa": null}, "ground_state": {"method": "r²SCAN", "program": "our DFT code", "energy_above_hull_meV_per_atom": 0, "magnetic_order_without_4f_moments": "antiferromagnetic", "kind_of_order_is_decided_in_this_method": false}, "notes_on_the_results": {"notes": ["The moments end in another state, even with no strain, so the numbers that follow may be far off, and don't count as results. With 2% less and more volume (steps of 0.02 in ln V), and the shape and atoms relaxed, in the same magnetic order, the pressure changes by +1.48 and −1.22 GPa, which is a bulk modulus of 67.5 GPa. Each 1% of volume changes a by 0.33% and c by 0.34%. The moments are too weak for a slope, at 0.014 μB per atom. From the squeezed cell to the stretched one, the integral of the spin density's size is 0.000, 0.014 and 0.083 μB per atom.", "The remaining notes are on the crystal's structure and ground state.", "The magnetic order is undecided, since the lowest states are too close to rank with confidence. Only some starts reach its moments, and DFT often gives such a metal moments that the real one lacks, so this one's may not be real."]}, "run_times": {"this_property": ["Our DFT code, r²SCAN relaxation in a fixed cell, 8 runs (22 atoms, 216 k-points, spin-polarised): from 88 s (2 steps) to 3.7 min (3 steps) on 16 vCPUs (AMD EPYC), summing to 18 min."]}}